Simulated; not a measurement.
{"formula": "KLiBaH4", "space_group": "Cmcm", "property": "relaxed structure and formation energy", "method": {"name": "r²SCAN", "program": "dft", "known_error": "On compounds other than oxides and halides in our tests, it missed measured formation enthalpies by 0.06 eV per atom and volumes by 1.6% on average. Its competing phases and elements may have used any of our builds. Put on one zero, their energies agreed within 0.13 meV per atom in nine of ten, but about one magnetic run in fifty ended in another state."}, "notes": ["A learned potential took the relaxation's first steps, and DFT finished it. No distortion of lower symmetry was looked for, except any that an order of spins or orbitals brings, so the crystal may be unstable against one.", "The hull is built from a list of measured and predicted phases of these elements, in the same method. Most of those were relaxed by a learned potential and then loosely by DFT, which in a few left the potential's cell as it was.", "The formation energy leaves out zero-point energy, which matters with so much hydrogen.", "A label such as H1 counts that element's sites, in the structure's order.", "The formation energy is relative to bcc K, bcc Li, bcc Ba and H₂ molecules.", "Our list of phases has no other structure of this formula, so none was compared.", "The gap in r²SCAN is typically 20 to 30% too narrow, by our tests."], "values": {"formation_energy_eV_per_atom": -0.498, "energy_above_hull_meV_per_atom": 34, "cohesive_energy_eV_per_atom": 2.47, "band_gap_eV": 3.43, "gap_is_direct": false, "least_direct_gap_eV": 3.85, "density_g_per_cm3": 2.79, "volume_Å3_per_atom": 15.91, "magnetic_order": "none", "dimensions_of_bonding": 3, "is_polar": false, "nearest_neighbours_Å": {"Li–H": 2.0, "Ba–H": 2.68, "K–H": 2.81}, "neighbours": {"K": "9 H (6 at 2.81, 1 at 2.85 and 2 at 2.86 Å)", "Li": "6 H (4 at 2.00, 1 at 2.06 and 1 at 2.59 Å) [LiH₆ octahedron, uneven bonds, angles 86 to 94°]", "Ba": "9 H at 2.68 to 2.88 Å", "H1": "1 Li at 2.59 Å, 3 Ba (1 at 2.78 and 2 at 2.88 Å) and 2 K at 2.86 Å", "H2": "1 Li at 2.06 Å, 3 K (2 at 2.81 and 1 at 2.85 Å) and 2 Ba at 2.85 Å", "H3": "2 Li at 2.00 Å (180° apart), 2 Ba at 2.68 Å and 2 K at 2.81 Å"}, "shortest_distances_of_other_pairs_Å": {"Li–Ba": 3.28, "K–Li": 3.37, "K–Ba": 3.78, "Li–Li": 3.99}, "lowest_mixture_of_other_formulas": [{"formula": "LiBaH3", "space_group": "Pm-3m", "share_of_atoms": 0.714, "formation_energy_eV_per_atom": -0.627, "structure_is_from": "the Materials Project"}, {"formula": "KH", "space_group": "Fm-3m", "share_of_atoms": 0.286, "formation_energy_eV_per_atom": -0.292, "structure_is_from": "the Materials Project"}], "energy_above_that_mixture_meV_per_atom": 34}, "structure": {"cell": {"a": 5.65, "b": 14.051, "c": 5.612}, "sites": [["K", "4c", 0, 0.1085, 0.25], ["Li", "4c", 0, 0.7593, 0.25], ["Ba", "4c", 0, 0.3772, 0.25], ["H", "4c", 0, 0.575, 0.25], ["H", "4c", 0, 0.9057, 0.25], ["H", "8d", 0.25, 0.25, 0]], "relaxed_in": "r²SCAN", "before_relaxation": {"source": "a calculated one from the Alexandria database", "space_group": "Cmcm", "cell": {"a": 5.649, "b": 13.984, "c": 5.612}, "sites": [["K", "4c", 0, 0.1073, 0.25], ["Li", "4c", 0, 0.7585, 0.25], ["Ba", "4c", 0, 0.3776, 0.25], ["H", "4c", 0, 0.5761, 0.25], ["H", "4c", 0, 0.9051, 0.25], ["H", "8d", 0.25, 0.25, 0]]}}, "notes_on_the_results": {"notes": ["Through its 6 H, Li shares faces with 4 Ba, and corners with 4 Li (Li–H–Li 180°) and 1 Ba. Through its 9 H, Ba shares faces with 4 Li, edges with 2 Ba, and corners with 1 Li and 8 Ba. That count leaves out K.", "No moments survive from a start with parallel spins.", "The band gap is indirect, from Γ to a point near k = (0.45, 0, 0.44). The least direct gap lies at the zone-boundary point k = (0, 1, 0). Here k is in the reciprocal axes of the conventional cell."]}, "run_times": {"relaxation_and_ground_state": ["The learned potential PET-MAD, first guess at the structure, which DFT may not use (14 atoms): 12 s on 4 vCPUs (AMD EPYC).", "r²SCAN single point, 2 runs (14 atoms): 11 s (160 k-points) and 13 s (48 k-points, spin-polarised) on 4 vCPUs (Intel Xeon).", "r²SCAN relaxation (14 atoms, 48 k-points, 6 steps): 17 s on 4 vCPUs (Intel Xeon).", "r²SCAN single point with band energies, 3 runs (14 atoms, 48 k-points): from 11 s (bands at 24 k-points) to 20 s (bands at 59 k-points) on 4 vCPUs (Intel Xeon), summing to 45 s.", "Together these used 6.5 vCPU-minutes."]}}